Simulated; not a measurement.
{"fragment": "CH3CH", "formula": "C2H4", "face": "RuAl(100)", "about": "Part of a network of reactions for the thermal atomic layer deposition of RuAl on itself. The slab was cut from the crystal at rev-vdW-DF2's lattice (a = 2.993 Å), and is 8.8 Å thick, with its lowest 57% of atoms held and Al outermost. In rev-vdW-DF2 it had the lowest surface energy of 8 endings of 5 low-index faces that aren't polar, each in its smallest cell, at chemical potentials midway between those of the film's equilibria with its two neighbouring solids. In rev-vdW-DF2's tests of this slab with Cl, CO and an adatom, a finer k-mesh than the energies' moved an energy of adsorption by up to 0.02 eV (0.9%), a wider cell (where the site was the same) by 0.02 eV (0.9%), and more held layers by 0.02 eV (1.2%), where the percentages are of those energies' mean size.", "method": "Plane-wave PAW DFT. rev-vdW-DF2 made the structures and vibrations, from starts that learned potentials proposed, and r²SCAN+rVV10, optB88-vdW and RPBE are single points on those structures. optB88-vdW is close kin to rev-vdW-DF2, so their agreement shows little, and RPBE has no dispersion, so it binds large fragments too weakly. A star marks what is adsorbed. Each fragment is alone in its cell on a clean face, where a film that grows is crowded and rough. Energies are electronic, with no zero-point energy unless they say so. The slab is Al48Ru36, with its lowest 48 atoms held, in a cell of 1.07 nm² by 25 Å, with a dipole correction. Its k-mesh is 2×2 shifted for structures and 3×3 for energies, which are extrapolated from a Gaussian smearing of 0.2 eV. Each energy had a search for lower electronic states. rev-vdW-DF2's also tested for a magnet, and the other methods have spin only where it found one. Free molecules and solids were relaxed in rev-vdW-DF2 too, in cells and meshes of their own, and each method has one cutoff for them and the slab. Atoms count as bonded within 1.22 times the sum of their covalent radii plus 0.1 Å, and hollows of different stacking aren't told apart. Wavenumbers are with the slab held still, so by the reduced mass the stretch of a bond to one of its atoms is too low, by up to about half where that atom is much the lighter.", "search": "The learned potential PET-MAD relaxed 40 starts, which were made by docking it at random sites. It then tried 16 changes to the lowest. Another learned potential relaxed 96 more starts. DFT relaxed 3 of the proposed structures.", "known_errors": ["Against 9 binding energies of H, O and small molecules on Ru, Rh and Ir, derived from measurements, the mean absolute error was 0.33 eV (29% of the mean size) in rev-vdW-DF2, 0.49 (43%) in r²SCAN+rVV10, 0.33 (29%) in optB88-vdW and 0.29 (25%) in RPBE. In rev-vdW-DF2, all of them were too strong. RPBE's error is mostly that of NH₃ and two alkanes, which it binds too weakly or not at all. In rev-vdW-DF2, 7 differences between them of over 0.2 eV (0.61 on average) were 25% off, and 100% had the right sign. So rev-vdW-DF2 missed our pass mark (0.2 eV and 25%, with differences under 50% off and 85% right in sign). Trends between faces are barely tested. No measured case had a halogen, a precursor or a large ligand, or was on Mo or a compound.", "A random 75 early fragments were searched again, about three times as hard and from another seed. In rev-vdW-DF2 that found a state over 0.1 eV lower (3% of a mean formation energy) in 6 of them, by at most 0.8 eV. The larger ones among them had had about 50 to 65 starts on PET-MAD, where later ones have 112."], "formation_energy_eV": {"reaction": "2 CH4(g) → CH3CH* + 2 H2(g)", "rev-vdW-DF2": 1.77, "r²SCAN+rVV10": 2.16, "optB88-vdW": 1.67, "RPBE": 2.28, "range": "0.61 eV, 31% of their mean size (0.49 eV without RPBE)", "signs": "agree"}, "in_rev-vdW-DF2": {"bonded": "C to 2 Al", "bonds_to_the_slab_Å": {"C1–Al(s)": [2.05, 2.05]}, "own_bonds_Å": {"C1–H2": 1.11, "C1–C3": 1.53, "C3–H4": 1.1, "C3–H5": 1.11, "C3–H6": 1.1}, "bader_charge_e": -1.38, "bader_charges_e": {"C1": -1.25, "H2": -0.04, "C3": 0.03, "H4": -0.02, "H5": -0.07, "H6": -0.02}, "work_function_eV": {"clean": 3.36, "with_it": 3.74}, "largest_move_of_a_slab_atom_Å": 0.27, "wavenumbers_cm-1": "104 128 185 267 361 434 697 893 991 992 1174 1337 1411 1437 2817 2873 2907 2928", "poses_and_their_eV_above_it_on_the_structures_mesh": [["C to 2 Al", 0.0], ["C to 2 Al", 0.28]], "structure_Å": "C1 0.00 0.00 1.76; H2 -0.83 0.55 2.25; C3 0.92 -0.61 2.82; H4 0.40 -1.33 3.48; H5 1.76 -1.17 2.35; H6 1.39 0.14 3.48; Al(s) 0.75 1.14 0.23; Al(s) -0.76 -1.13 0.23"}, "run_times": ["a search for a fragment's poses with the learned potential PET-MAD (90 atoms): 200 s on 16 vCPUs (AMD EPYC).", "relaxations with a learned potential, and not DFT (90 atoms): 10 s on one shared H100.", "rev-vdW-DF2 relaxation of a slab, 4 runs (84 to 90 atoms): 28 to 123 s each on 16 vCPUs (AMD EPYC).", "rev-vdW-DF2 single point on a slab, with a search for lower electronic states, 3 runs (84 to 90 atoms): 19 to 264 s each on 16 vCPUs (AMD EPYC).", "r²SCAN+rVV10 single point on a slab, with a search for lower electronic states, 2 runs (84 to 90 atoms): 89 to 218 s each on 16 vCPUs (AMD EPYC).", "optB88-vdW single point on a slab, with a search for lower electronic states, 2 runs (84 to 90 atoms): 42 to 64 s each on 16 vCPUs (AMD EPYC).", "RPBE single point on a slab, with a search for lower electronic states, 2 runs (84 to 90 atoms): 21 to 40 s each on 16 vCPUs (AMD EPYC).", "rev-vdW-DF2 force constants of an adsorbate by finite differences in the DFT code (90 atoms): 794 s on 16 vCPUs (AMD EPYC)."]}